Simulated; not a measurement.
{"formula": "Co3S4", "space_group": "Fd-3m", "property": "relaxed structure and ground state", "method": {"name": "vdW-DF-cx", "program": "VASP 6.6.1", "in_general": "The crystal is relaxed with density functional theory in VASP, a plane-wave PAW code, using vdW-DF-cx, a nonlocal van der Waals functional, with spin. DFT starts from a learned potential's guess (PET-MAD or PET-OMat) where that lies near the starting structure, and from the starting structure too where the guess goes far. A few collinear magnetic orders are tried wherever a moment survives, and the relaxation keeps the starting symmetry unless such an order lowers it. All this is at 0 K, for perfectly ordered crystals, without zero-point energy, spin–orbit coupling or a Hubbard U. VASP gives the energies, forces and stresses, and our own optimiser moves the atoms and the cell, with the stress corrected for the finite cutoff."}, "values": {"volume_Å3_per_atom": 13.88, "density_g_per_cm3": 5.21, "formation_energy_eV_per_atom": -0.548, "band_gap_eV": 0.0, "magnetic_order": "none"}, "structure": {"origin_choice": 2, "cell": {"a": 9.194}, "sites": [["Co", "8a", 0.125, 0.125, 0.125], ["Co", "16d", 0.5, 0.5, 0.5], ["S", "32e", 0.2569, 0.2569, 0.2569]], "relaxed_in": "vdW-DF-cx", "starting_structure": "a measured one from the Crystallography Open Database", "before_relaxation": {"space_group": "Fd-3m", "origin_choice": 2, "cell": {"a": 9.401}, "sites": [["Co", "8a", 0.125, 0.125, 0.125], ["Co", "16d", 0.5, 0.5, 0.5], ["S", "32e", 0.26, 0.26, 0.26]]}}, "measured": ["Measured at an unlisted temperature: a = 9.401 Å (Lundqvist and Westgren, Zeitschrift für anorganische und allgemeine Chemie, 1938; COD 1011005). Cells that old were often given in kX units, and so may be 0.2% too short. The relaxed volume is 6.5% smaller. In the measured cell, the relaxed fractional coordinates put every atom within 0.05 Å of its measured place."], "notes_on_the_results": {"notes": ["Relaxed Co₃S₄: space group Fd-3m, 14 atoms in the primitive cell, 13.88 Å³ per atom, 5.21 g/cm³", "Neighbours: Co1 has 4 S at 2.10 Å [CoS₄ tetrahedron]. Co2 has 6 S at 2.24 Å [CoS₆ octahedron, angles 87 to 93°]. S has 4 Co (1 at 2.10 and 3 at 2.24 Å). The shortest Co–Co distance is 3.25 Å.", "Formation energy: −0.548 eV per atom, from ferromagnetic hcp Co (space group P6_3/mmc) and orthorhombic S₈ (space group Fddd).", "Magnetism: no moments. Weak ones appear on a coarse mesh of k-points, but not on the finest.", "Band gap (vdW-DF-cx): none, so it is a metal. The density of states at the Fermi level, averaged over about 0.1 eV, is 0.76 per eV per atom."]}, "run_times": {"this_calculation": ["VASP, vdW-DF-cx single point, 19 runs (14 atoms): from 32 s (5×5×5 k-mesh, light settings) to 4.1 min (6×6×6 k-mesh, spin-polarised) on 16 vCPUs, summing to 43 min.", "VASP, vdW-DF-cx single point, 5 runs (28 atoms, 64 k-points, spin-polarised, light settings): 3.0 to 7.3 min each on 32 vCPUs, summing to 21 min.", "The learned potential PET-OMat, finite-difference Hessian to precondition DFT's relaxation, 7 runs (14 atoms): 9 to 11 s each on 4 vCPUs (AMD EPYC), summing to 70 s.", "VASP, vdW-DF-cx relaxation, 7 runs (14 atoms, 5×5×5 k-mesh): from 2.3 min (3 steps) to 15 min (spin-polarised, 7 steps) on 16 vCPUs, summing to 64 min.", "VASP, vdW-DF-cx single point with band energies (14 atoms, 6×6×6 k-mesh, bands at 29 k-points): 1.9 min on 16 vCPUs (Intel Xeon).", "Together these used 41 vCPU-hours."]}}